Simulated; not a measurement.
{"formula": "Ba3FeSb2O6", "space_group": "C2/m", "property": "magnetic ground state among collinear orders", "method": {"name": "r²SCAN+U (U = 2.5 eV on Fe)", "program": "dft", "known_error": "On oxides and halides with a U in our tests, it told rightly whether a magnet has a net moment or is an antiferromagnet in 158 of 184, missed measured ordered moments by 0.3 μB on average, and gave an order to 10 of 11 that really have none. Its competing phases and elements may have used one too. Put on one zero, their energies agreed within 0.13 meV per atom in nine of ten, but about one magnetic run in fifty ended in another state."}, "notes": ["The moments are spins alone, and a site's is that within a sphere whose radius is about 0.4 of its atom's shortest bond.", "The values with spin–orbit coupling rest on a further run, with no atom moved and the spins started along c. All the others leave it out.", "With a U, an order of the d orbitals can distort a crystal far more than it really does."], "caution": "Some of these results are doubtful; see the notes after them.", "structure": {"cell": {"a": 10.046, "b": 5.925, "c": 7.016, "beta": 91.55}, "sites": [["Ba", "2a", 0, 0, 0], ["Ba", "4i", 0.3334, 0, 0.3593], ["Fe", "2c", 0, 0, 0.5], ["Sb", "4i", 0.332, 0, 0.8504], ["O", "4i", 0.1661, 0, 0.677], ["O", "8j", 0.0886, 0.2603, 0.3136]], "relaxed_in": "r²SCAN+U (U = 2.5 eV on Fe)", "starting_structure": "a calculated one from the Alexandria database"}, "values": {"magnetic_order": "antiferromagnetic", "kind_of_order_is_decided_in_this_method": true, "net_moment_μB_per_formula_unit": 0.0, "site_moments_μB": {"Fe": [3.4, -3.4]}, "with_spin_orbit": {"sizes_of_spin_moments_μB": {"Fe": 3.4}}, "without_it_on_the_same_k_points": {"sizes_of_spin_moments_μB": {"Fe": 3.4}}, "list_of_orders": [{"order": "the ground state's order (spins opposed in half of the Fe–Fe pairs at 5.83 Å, all at 5.92 Å and all at 7.01 Å)", "energy_meV_per_magnetic_atom": -3.9}, {"order": "parallel spins", "energy_meV_per_magnetic_atom": 0}, {"order": "spins opposed in all of the Fe–Fe pairs at 5.83 Å, none at 5.92 Å and none at 7.01 Å", "energy_meV_per_magnetic_atom": 8.8}, {"order": "spins opposed in half of the Fe–Fe pairs at 5.83 Å, all at 5.92 Å and none at 7.01 Å", "energy_meV_per_magnetic_atom": 9.1}]}, "ground_state": {"method": "r²SCAN+U", "program": "dft", "energy_above_hull_meV_per_atom": 140}, "notes_on_the_results": {"notes": ["By their coarse meshes of k-points, the list's energies can be several meV off.", "The crystal's relaxation began in space group P-3m1 with 12 atoms in the primitive cell, and didn't keep that symmetry.", "The lowest calculated mixture of competing phases rests on the fitted energy of Fe, with which that metal's compounds are usually off by 0.1 eV for each of its atoms, and seldom by over 0.3. Alloys and other metal-rich compounds of Fe are left out in r²SCAN+U, and one of them might lower the mixture.", "Spins are opposed in half of the Fe–Fe pairs at 5.83 Å and in all at 5.93 Å. The spins form alternating (−1 1 1) layers, 4.2 Å apart.", "This is the lowest state found from eight collinear starts. The list's distances and energies, per Fe, are from rougher runs with fewer k-points, on the structure relaxed from parallel spins. With the two compared states relaxed and with the full k-points, this state lies 6.9 meV per Fe below parallel spins. The list leaves out further states, from +9.8 up.", "The electrons with a U may settle in several states, and this is the lowest that a search found in this cell. The orbitals with a U have less symmetry than the starting structure, and the atoms were free to follow. A run that starts from free atoms' orbitals, with high parallel spins, ends instead in another metallic state. That lies 4 meV per atom above the lowest state that a search of the orbitals finds, with both on a starting guess that a learned potential had relaxed and DFT hadn't.", "The crystal comes out as a metal with its U, which suits insulators: a U favours moments, and an order of charges or orbitals that would open a gap can be missed."]}}